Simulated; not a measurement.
{"formula": "TiO2", "space_group": "Pnma", "property": "Seebeck coefficient against doping and temperature", "of": {"carriers": "holes"}, "method": {"name": "Boltzmann equation at a constant relaxation time, on r²SCAN's bands with spin–orbit coupling", "program": "The DFT code and BoltzTraP2 26.3.1", "known_error": "In our only tests with gaps over 1 eV in r²SCAN, on three oxides and TiCoSb, whose gaps reach 2.2 eV, it fell short of all 14 measured coefficients, typically by a third. Our checks add no k-points between the lines that a note describes, so a value can occasionally be off by several times what they show, above all where many bands cross near an edge, as in a supercell."}, "notes": ["Each mass is that of one parabolic band with as many holes and the same conductivity or Seebeck coefficient.", "The values without an axis are for grains of all orientations side by side.", "While one sign of carrier conducts, the coefficient depends on how the relaxation time changes with energy, and not on its length. The second set of values has scattering in proportion to the density of states, which in doped crystals missed measurements by more, nearly always falling short, and sometimes had the wrong sign.", "Doping only moves the Fermi level in the static crystal's bands, which is crude at 10²¹ per cm³. Phonon drag and polarons are left out, and whether the crystal can be so doped or so heated isn't calculated.", "The remaining notes are on the crystal's structure and ground state.", "A real form can lie above another if it is made at high pressure or temperature. DFT can also misrank two forms, as r²SCAN puts rutile above anatase, and hcp Co above bcc.", "The gap in r²SCAN is typically 20 to 30% too narrow, by our tests."], "structure": {"cell": {"a": 9.402, "b": 2.959, "c": 4.887}, "sites": [["Ti", "4c", 0.1365, 0.25, 0.0867], ["O", "4c", 0.2648, 0.25, 0.3785], ["O", "4c", 0.4736, 0.25, 0.7075]], "relaxed_in": "r²SCAN", "starting_structure": "a measured one from the Crystallography Open Database"}, "values": {"net_doping_per_cm3": [1e+18, 1e+19, 1e+20, 1e+21], "seebeck_coefficient_microvolt_per_K": {"300 K": [629, 431, 237, 92], "600 K": [730, 532, 336, 160], "900 K": [790, 591, 394, 207]}, "seebeck_coefficient_with_scattering_by_density_of_states_microvolt_per_K": {"300 K": [591, 393, 198, 44], "600 K": [668, 470, 273, 97], "900 K": [720, 522, 324, 139]}, "seebeck_coefficient_by_axis_microvolt_per_K": {"a": {"300 K": [624, 426, 232, 89], "600 K": [724, 525, 330, 155], "900 K": [779, 580, 383, 195]}, "b": {"300 K": [674, 476, 279, 115], "600 K": [781, 583, 386, 203], "900 K": [845, 647, 449, 257]}, "c": {"300 K": [624, 426, 232, 86], "600 K": [718, 520, 324, 147], "900 K": [774, 576, 379, 192]}}, "conductivity_over_relaxation_time_1e18_per_ohm_m_s": {"300 K": [0.014, 0.14, 1.4, 13], "600 K": [0.013, 0.13, 1.3, 13], "900 K": [0.012, 0.12, 1.2, 11]}, "conductivity_over_relaxation_time_by_axis_1e18_per_ohm_m_s": {"a": {"300 K": [0.02, 0.19, 1.9, 17], "600 K": [0.018, 0.18, 1.7, 16], "900 K": [0.016, 0.15, 1.5, 14]}, "b": {"300 K": [0.0042, 0.042, 0.45, 6.2], "600 K": [0.0058, 0.058, 0.59, 6.9], "900 K": [0.0069, 0.069, 0.69, 7.4]}, "c": {"300 K": [0.018, 0.18, 1.8, 16], "600 K": [0.016, 0.16, 1.6, 14], "900 K": [0.014, 0.14, 1.4, 13]}}, "fermi_level_below_the_valence_band_top_eV": {"300 K": [-0.13, -0.07, 0.0, 0.11], "600 K": [-0.31, -0.19, -0.07, 0.09], "900 K": [-0.52, -0.34, -0.16, 0.04]}, "conductivity_mass_in_electron_masses": {"300 K": [2.0, 2.0, 2.0, 2.2], "600 K": [2.1, 2.1, 2.2, 2.2], "900 K": [2.3, 2.3, 2.3, 2.5]}, "seebeck_mass_in_electron_masses": {"300 K": [2.9, 2.9, 2.8, 3.2], "600 K": [3.1, 3.1, 3.1, 3.4], "900 K": [3.3, 3.3, 3.3, 3.4]}, "highest_power_factor_over_relaxation_time_1e10_W_per_m_K2_s": {"300 K": 11, "600 K": 32, "900 K": 49}, "doping_at_that_power_factor_per_cm3": {"300 K": 1e+21, "600 K": 1e+21, "900 K": 1e+21}, "seebeck_coefficient_at_that_power_factor_microvolt_per_K": {"300 K": 92, "600 K": 160, "900 K": 207}, "with_a_coefficient_of_at_least_100_microvolt_per_K": {"highest_power_factor_over_relaxation_time_1e10_W_per_m_K2_s": {"300 K": 11}, "doping_at_that_power_factor_per_cm3": {"300 K": 8e+20}, "seebeck_coefficient_at_that_power_factor_microvolt_per_K": {"300 K": 101}}, "gap_of_these_bands_eV": 2.95}, "ground_state": {"method": "r²SCAN", "program": "dft", "energy_above_hull_meV_per_atom": 57, "magnetic_order": "none"}, "notes_on_the_results": {"notes": ["The bands have a gap of 2.95 eV, against a gap of 2.95 eV without spin–orbit coupling.", "Within 0.3 eV of their top, the valence bands have maxima at Γ (one valley), at Γ (one valley, 0.10 eV lower) and at Γ (one valley, 0.23 eV lower).", "The sums count the calculated bands' states within 1.2 eV of the band edges, with BoltzTraP2's limit on the Fermi function's argument (fd._FD_XMAX) set to 60. For the second set, our script finds the mean squared velocity at each energy in bins of 0.005 meV, on up to eight randomly shifted k-meshes.", "BoltzTraP2 interpolated the bands from 504 k-points that symmetry leaves distinct, and misses further points near the edges by about 1 meV. The crystal's lattice planes lie up to 9.4 Å apart, so each k-point near a band edge was put on a line of 12 across the zone, at right angles to those planes. As a check, the sums were repeated with lines of half as many, and with a Fourier series that is smoother from one line to the next, each time with other random shifts. That changes the given tables of Seebeck coefficients and conductivities by 4% or less, with a coefficient's size taken as at least 86 μV/K and at most 500.", "The highest power factor is sought among the dopings of 10¹⁷ to 10²¹ per cm³ that give the coefficient the carriers' own sign, and leave the Fermi level within 0.5 eV of the gap. At 300, 600 and 900 K it is still rising at one of those limits. At 300 K its coefficient is under 100 μV/K in size, so the carriers' own conduction of heat would leave a poor thermoelectric.", "The remaining notes are on the crystal's structure and ground state.", "The crystal lies 57 meV per atom above another structure of this formula, a measured one (COD 7206075) in space group I4_1/amd."]}, "run_times": {"this_property": ["r²SCAN+SOC single point with band energies, 2 runs (12 atoms, 64 k-points): 13 s (bands at 60 k-points) and 21 s (bands at 163 k-points) on 16 vCPUs (AMD EPYC).", "r²SCAN+SOC single point with band energies, 2 runs (12 atoms, 64 k-points): 51 s (bands at 162 k-points) and 1.7 min (bands at 161 k-points) on 4 vCPUs (Intel Xeon).", "BoltzTraP2, band interpolation and Boltzmann transport, 3 runs (12 atoms, 17 bands): from 27 s to 35 s (both of those: 504 irreducible k-points) on 4 vCPUs (AMD EPYC), summing to 91 s.", "BoltzTraP2, band interpolation and search for valleys (12 atoms, 17 bands, 187 irreducible k-points): 3 s on 4 vCPUs (AMD EPYC).", "Together these used 26 vCPU-minutes."]}}